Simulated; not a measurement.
{"formula": "ZrNiIn2", "space_group": "Cmcm", "property": "optical response and colour of a metal", "method": {"name": "r²SCAN", "program": "dft", "known_error": "In our tests on 21 metals, its reflectance near 633 nm missed the measured one by 4 percentage points in the median, but by 19 to 28 in copper, TiN and AuAl₂, and in an earlier test by 38 in VN."}, "notes": ["The spectrum is that of independent particles, without local fields or spin–orbit coupling. The free electrons' damping isn't calculated, but taken as 0.1 eV. The transitions between bands are smeared by 0.1 eV, and their lifetimes, which would smooth peaks and dips, are left out.", "A reflectance is a flat surface's at normal incidence, and the colour is that of its mirror reflection in daylight. They and ε are means over polarisations. The film is free-standing and has that mean ε, and the sunlight is AM1.5G. The sphere is far smaller than the wavelength, and a value for a range is a mean over photon energy. The dip is the lowest clear local minimum from 390 to 750 nm, and its place is only rough.", "The lowest plasmon is taken as the first energy at which ε₁ rises through zero with an ε₂ under 2, or under 5 if that zero is sharp. The strongest peak of energy loss can lie far higher. Over 8 eV ε₁ often grazes zero, so the plasmon can be many eV wide, and another zero could have counted. Its energy hasn't been tested against measurement."], "values": {"unscreened_plasma_energy_of_free_electrons_eV": 2.68, "least_unscreened_plasma_energy_over_polarisations_eV": 2.36, "polarisation_of_plasmon_and_onset": "along b", "lowest_plasmon_eV": 13.51, "interband_onset_eV": null, "reflectance_percent": {"450 nm": 46, "550 nm": 47, "633 nm": 53, "650 nm": 52}, "permittivity_at_633_nm": {"ε1": 2.1, "ε2": 20}, "dip_in_reflectance": {"wavelength_nm": 390, "reflectance_percent": 43}, "interband_ε2": {"0.5 eV": 42, "0.75 eV": 44, "1 eV": 39, "1.25 eV": 34, "1.5 eV": 26, "2 eV": 20, "3 eV": 14, "5 eV": 11}, "colour_CIELAB": {"L*": 75, "a*": 2, "b*": 3, "C*": 3}, "sunlight_absorbed_by_an_opaque_piece_percent": 46, "daylight_through_a_10_nm_film_percent": 26, "width_of_hyperbolic_range_eV": 0.0, "absorption_of_a_small_sphere_in_water_um2_per_um3": {"400 to 700 nm": 14, "700 to 1350 nm": 4.9}, "mean_interband_ε2_from_800_to_2500_nm": 37}, "structure": {"cell": {"a": 4.18, "b": 10.064, "c": 7.132}, "sites": [["Zr", "4c", 0, 0.0662, 0.25], ["Ni", "4c", 0, 0.786, 0.25], ["In", "8f", 0, 0.3615, 0.048]], "relaxed_in": "r²SCAN", "starting_structure": "a calculated one from the Alexandria database"}, "ground_state": {"method": "r²SCAN", "program": "dft", "energy_above_hull_meV_per_atom": 84, "magnetic_order": "none"}, "notes_on_the_results": {"notes": ["The free electrons' plasma energy is 2.68 eV (2.4 along a, 3.1 along b and 2.6 along c). The plasmon is given for light polarised along b, where the crystal conducts best. That polarisation's ε₁ first rises through zero at 0.43 eV, but with an ε₂ of 57 that is too damped to count as a plasmon. The lowest zero that is sharp, or has little loss, is the plasmon at 13.51 eV.", "Up to 8 eV, the mean ε₂ of the transitions between bands has a local peak of 17 at 3.8 eV. For light polarised along b, the ε₂ of the transitions between bands is already over 1 at 0.3 eV, the lowest energy that is looked at, so no onset is given. A clear window, in which it stays under 1 just above the plasmon, is looked for only where the plasmon lies under 5 eV.", "At 633 nm, by axis, ε is 0.88 + 17i along a, −1.0 + 22i along b and 6.3 + 22i along c. Depending on the polarisation, it reflects 50% along a, 56% along b and 52% along c, a contrast of 6 points.", "The absorption of a small sphere of it in water has no strong, clear peak between 0.5 and 5 eV, but rises to 46 μm² per μm³ by 5 eV. The sphere's plasmon needs ε₁ near −3.5 and a small ε₂.", "From 1.26 eV to 2.79 eV, ε₁ is negative for one polarisation and positive for another, and that is the widest of several such stretches. But to count as hyperbolic it has to be larger in size than ε₂ in both, and no such range is 0.05 eV wide. Within that stretch it comes nearest at 2.08 eV, where ε is 0.93 + 13i along a, −2.6 + 19i along b and 5.6 + 22i along c."]}, "run_times": {"this_property": ["r²SCAN single point with independent-particle optics (8 atoms, 480 k-points, 240-point k-mesh for the optics, 122 bands, k·p interpolation between the k-points): 2.1 min on 4 vCPUs (Intel Xeon)."]}}